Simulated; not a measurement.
{"fragment": "Hf(N(CH3)2)(NH3)Cp", "formula": "HfC7H14N2", "abbreviations": {"Cp": "cyclopentadienyl, C5H5"}, "face": "HfN(100)", "about": "Part of a network of reactions for the thermal atomic layer deposition of HfN on itself. The slab was cut from the crystal at rev-vdW-DF2's lattice (a = 4.529 Å), and is 6.9 Å thick, with its lowest 50% of atoms held and Hf and N outermost. In rev-vdW-DF2 it had the lowest surface energy of 6 endings with the film's own formula, of 6 low-index faces that aren't polar, each in its smallest cell. In rev-vdW-DF2's tests of this slab with Cl, CO and an adatom, a finer k-mesh than the energies' moved an energy of adsorption by up to 0.02 eV (1.1%), a wider cell (where the site was the same) by 0.01 eV (0.6%), and more held layers by 0.07 eV (3.0%), where the percentages are of those energies' mean size. Its low work function can bring the program's warning of density in the vacuum, but 7.5 Å more vacuum moved the energies of NH₃, NH₂ and Br by at most 0.001 eV (0.1% of their binding). Vibrations are taken on a rigid slab, so by the reduced mass the stretch of a bond to one of its N, other than H's, can be a quarter or more too low.", "method": "Plane-wave PAW DFT. rev-vdW-DF2 made the structures and vibrations, from starts that learned potentials proposed, and r²SCAN+rVV10, optB88-vdW and RPBE are single points on those structures. optB88-vdW is close kin to rev-vdW-DF2, so their agreement shows little, and RPBE has no dispersion, so it binds large fragments too weakly. A star marks what is adsorbed. Each fragment is alone in its cell on a clean face, where a film that grows is crowded and rough. Energies are electronic, with no zero-point energy unless they say so. The slab is Hf60N60, with its lowest 60 atoms held, in a cell of 1.54 nm² by 25 Å, with a dipole correction. Its k-mesh is 2×2 shifted for structures and 3×3 shifted for energies, which are extrapolated from a Gaussian smearing of 0.2 eV. Each energy had a search for lower electronic states. rev-vdW-DF2's also tested for a magnet, and the other methods have spin only where it found one. Free molecules and solids were relaxed in rev-vdW-DF2 too, in cells and meshes of their own, and each method has one cutoff for them and the slab. Atoms count as bonded within 1.22 times the sum of their covalent radii plus 0.1 Å, and hollows of different stacking aren't told apart. Wavenumbers are with the slab held still, so by the reduced mass the stretch of a bond to one of its atoms is too low, by up to about half where that atom is much the lighter.", "search": "The learned potential PET-MAD relaxed 112 starts, which were made by docking it at random sites. It then tried 96 changes to the lowest. Another learned potential relaxed 144 more starts. DFT relaxed 2 of the proposed structures.", "known_errors": ["Against 9 binding energies of H, O and small molecules on Ru, Rh and Ir, derived from measurements, the mean absolute error was 0.33 eV (29% of the mean size) in rev-vdW-DF2, 0.49 (43%) in r²SCAN+rVV10, 0.33 (29%) in optB88-vdW and 0.29 (25%) in RPBE. In rev-vdW-DF2, all of them were too strong. RPBE's error is mostly that of NH₃ and two alkanes, which it binds too weakly or not at all. In rev-vdW-DF2, 7 differences between them of over 0.2 eV (0.61 on average) were 25% off, and 100% had the right sign. So rev-vdW-DF2 missed our pass mark (0.2 eV and 25%, with differences under 50% off and 85% right in sign). Trends between faces are barely tested. No measured case had a halogen, a precursor or a large ligand, or was on Mo or a compound.", "In all 26 whole reactions that were checked against tabulated enthalpies (of metal halides, carbonyls and RuO₄), all four methods put the way from the gaseous precursor to the film too far uphill, by a mean 1.6 to 1.9 eV a molecule (47% to 57% of the mean size). Their spread doesn't show this error, and how it's shared among the steps is unknown.", "A random 75 early fragments were searched again, about three times as hard and from another seed. In rev-vdW-DF2 that found a state over 0.1 eV lower (3% of a mean formation energy) in 6 of them, by at most 0.8 eV. The larger ones among them had had about 50 to 65 starts on PET-MAD, where later ones have 112."], "first_starts_that_became_something_else_on_PET-MAD": {"Hf(N(CH3)2)(Cp)* + NH3*": 13, "HfH(cyclo[CCHCHCHCH])(N(CH3)2)(NH3)*": 5, "Hf(HN(CH3)2)(NH2)(Cp)*": 1}, "formation_energy_eV": {"reaction": "Hf(solid) + 7 CH4(g) + 2 NH3(g) → Hf(N(CH3)2)(NH3)(Cp)* + 10 H2(g)", "rev-vdW-DF2": 4.48, "r²SCAN+rVV10": 4.85, "optB88-vdW": 4.17, "RPBE": 7.83, "range": "3.66 eV, 69% of their mean size (0.68 eV without RPBE)", "signs": "agree"}, "in_rev-vdW-DF2": {"bonded": "Hf to 4 Hf and 1 N; N to 1 Hf; C to 1 Hf (×2)", "bonds_to_the_slab_Å": {"Hf1–N(s)": [2.23], "Hf1–Hf(s)": [3.08, 3.14, 3.22, 3.36], "N6–Hf(s)": [2.28], "C17–Hf(s)": [2.77], "C19–Hf(s)": [2.54]}, "own_bonds_Å": {"Hf1–N6": 2.32, "C2–N6": 1.46, "N6–C7": 1.47, "Hf1–C11": 2.4, "Hf1–C13": 2.6, "C11–C13": 1.42, "Hf1–C15": 2.54, "C13–C15": 1.4, "Hf1–C17": 2.31, "C15–C17": 1.46, "Hf1–C19": 2.28, "C11–C19": 1.47, "C17–C19": 1.52, "Hf1–N21": 2.41}, "bader_charge_e": -0.39, "bader_charges_e": {"Hf1": 1.63, "C2": 0.32, "N6": -1.21, "C7": 0.3, "C11": -0.23, "C13": -0.11, "C15": -0.14, "C17": -0.39, "C19": -0.43, "N21": -1.09}, "work_function_eV": {"clean": 2.87, "with_it": 2.56}, "d_band_centre_of_the_bonded_atoms_when_clean_eV": 1.44, "largest_move_of_a_slab_atom_Å": 0.15, "wavenumbers_cm-1": "59 67 73 93 104 135 147 150 170 174 187 228 230 247 263 275 298 319 344 361 420 478 494 520 534 549 640 658 710 748 806 828 862 879 904 947 1012 1023 1036 1064 1066 1097 1112 1133 1149 1175 1196 1295 1362 1363 1389 1410 1423 1432 1441 1455 1554 1595 2726 2795 2829 2853 2871 2887 2963 3014 3089 3121 3130 3264 3370 3434", "structure_Å": "Hf1 0.00 0.00 2.19; C2 0.02 3.20 2.82; H3 -1.02 3.10 2.47; H4 0.38 4.22 2.53; H5 0.02 3.18 3.93; N6 0.87 2.15 2.27; C7 2.20 2.34 2.86; H8 2.59 3.35 2.63; H9 2.92 1.60 2.47; H10 2.19 2.26 3.97; C11 -1.16 -1.58 3.58; H12 -0.83 -2.59 3.79; C13 -1.13 -0.48 4.48; H14 -0.62 -0.46 5.44; C15 -1.76 0.63 3.91; H16 -1.85 1.61 4.37; C17 -2.26 0.29 2.58; H18 -3.21 0.71 2.22; C19 -1.94 -1.19 2.39; H20 -2.74 -1.86 2.02; N21 1.83 -0.48 3.69; H22 1.94 0.07 4.55; H23 1.69 -1.46 3.95; H24 2.71 -0.45 3.17; Hf(s) 0.96 2.02 0.00; Hf(s) 1.78 -1.16 -0.04; Hf(s) -2.21 1.23 -0.02; Hf(s) -1.40 -1.91 0.01; N(s) -0.22 0.06 -0.03"}, "run_times": ["a search for a fragment's poses with the learned potential PET-MAD (144 atoms): 1,385 s on 16 vCPUs (AMD EPYC).", "relaxations with a learned potential, and not DFT (144 atoms): 38 s on one shared H100.", "rev-vdW-DF2 relaxation of a slab, 3 runs (120 to 144 atoms): 125 to 1,852 s each on 16 vCPUs (AMD EPYC, Intel Xeon).", "a run of the DFT code that needed more memory, 2 runs (120 to 144 atoms): 220 to 1,107 s each on 16 vCPUs (AMD EPYC, Intel Xeon).", "rev-vdW-DF2 single point on a slab, with a search for lower electronic states, 2 runs (120 to 144 atoms): 663 to 928 s each on 32 vCPUs (AMD EPYC).", "r²SCAN+rVV10 single point on a slab, with a search for lower electronic states, 2 runs (120 to 144 atoms): 583 to 899 s each on 16 vCPUs (AMD EPYC, Intel Xeon).", "optB88-vdW single point on a slab, with a search for lower electronic states, 2 runs (120 to 144 atoms): 219 to 242 s each on 16 vCPUs (AMD EPYC).", "RPBE single point on a slab, with a search for lower electronic states, 2 runs (120 to 144 atoms): 162 to 170 s each on 16 vCPUs (AMD EPYC).", "rev-vdW-DF2 single point on a slab, with a search for lower electronic states (120 atoms): 70 s on 16 vCPUs (AMD EPYC).", "rev-vdW-DF2 force constants of an adsorbate by finite differences in the DFT code, 4 runs (144 atoms): 1,648 to 5,656 s each on 16 vCPUs (AMD EPYC, Intel Xeon)."]}